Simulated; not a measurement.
{"formula": "Cu2CdI3Br", "space_group": "Cm", "property": "Bader charges", "method": {"name": "r²SCAN+rVV10, with Bader's analysis of the density", "program": "our DFT code", "known_error": "In our tests on over 100 crystals, our DFT code's and VASP's mean charges of an element differed by 0.01 e in the median, and by about 0.3 e at most, in perchlorates, where our DFT code's match a calculation with all the electrons."}, "notes": ["A Bader charge is not an oxidation state: in a salt it's usually smaller, and in an alloy it also counts how the atoms share the space.", "Our own script averages the atoms' charges, and gives any maximum of the density on a bond between two like atoms of a non-metal or metalloid to those atoms.", "The values leave out spin–orbit coupling.", "The remaining notes are on the crystal's structure and ground state.", "r²SCAN binds monovalent Cu in halides too weakly against divalent Cu and the metal, by 0.3 to 0.5 eV for each Cu atom in our tests against measurement. So it makes the real CuCl, CuBr and CuI unstable, and halides with less Cu too stable.", "r²SCAN+rVV10 puts Cu's and Ag's filled d levels too high, so such a compound's gap is typically 1 to 2 eV too narrow, and can close.", "With spin–orbit coupling a gap in r²SCAN+rVV10 is usually too narrow, so it needn't be nearer the real one than the gap without."], "structure": {"cell": {"a": 8.473, "b": 8.412, "c": 6.073, "beta": 91.36}, "sites": [["Cu", "4b", 0, 0.2479, 0], ["Cd", "2a", 0.2438, 0, 0.4868], ["I", "2a", 0.5198, 0, 0.2447], ["I", "4b", 0.2461, 0.2688, 0.756], ["Br", "2a", 0.991, 0, 0.2237]], "relaxed_in": "r²SCAN+rVV10", "starting_structure": "a calculated one from the Open Quantum Materials Database"}, "values": {"mean_charges_e": {"Cu": 0.42, "Cd": 0.85, "I": -0.38, "Br": -0.54}, "mean_basin_volumes_Å3": {"Cu": 16.6, "Cd": 22.2, "I": 42.0, "Br": 34.9}}, "ground_state": {"method": "r²SCAN+rVV10", "program": "our DFT code", "energy_above_hull_meV_per_atom": 57, "magnetic_order": "none"}, "run_times": {"this_property": ["Our DFT code, r²SCAN+rVV10 single point with Bader charges (7 atoms, 192 k-points): 53 s on 4 vCPUs (Intel Xeon)."]}}